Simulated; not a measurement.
{"formula": "Ca2PdNbO6", "space_group": "P2_1/m", "property": "orbital make-up of the electronic states", "method": {"name": "r²SCAN, with Löwdin's projections of the states", "program": "our DFT code", "known_error": "In our tests on 61 crystals, our DFT code and VASP agreed within 0.05 eV on a centre and 1 point on a share nine times in ten, but another choice of orbitals often changes a share by 10 to 60% of itself, and typically moves a centre by 0.1 eV, or by 0.3 for an early metal's d and 0.7 for a metal's p."}, "notes": ["Our DFT code projects the states on free atoms' orbitals, made orthogonal by Löwdin's method, and our own script averages over energy, so counts and shares are approximate.", "A shell's centre is the mean energy of the middle 80% of its filled states, over all its element's atoms, and its marks are the means around their 10% and 90% points. Its count includes its share of the bonds, so a formally empty shell has one too.", "What a shell has below the lowest energy that is counted, as in the 2s bands of N, O and F, is left out, so its count can be short.", "Energies are from the valence-band top, and states are counted down to −12 eV. A shell may have gaps between its marks, so its centre is a mean and needn't be a level. Weight in a distant band can pull a mark far out, and the centre too.", "The shares of the highest filled and the lowest empty state are means over any states that are degenerate with them. Those within 0.3 eV can differ, since a flatter band nearby can outweigh that state.", "The rest of the states lies in shells that aren't named, such as most elements' outer s, or in no orbital, as between the atoms. Most metals' empty p shells aren't projected on, so their neighbours' counts and shares take in part of that weight.", "The empty d shell of Ca is projected on for the shares, and not for the counts.", "The d shell of Ca is wide enough to take in part of the neighbours' states, so its weight in the filled states can be too high.", "The remaining notes are on the crystal's structure and ground state.", "r²SCAN can choose the wrong magnetic order, or give one to a crystal that really has none."], "caution": "The crystal's structure or ground state is in some doubt; see the notes after the results.", "values": {"filled_shells": {"Pd 4d": {"electrons_per_atom": 8.2, "centre_eV": -3.45, "lower_mark_eV": -6.0, "upper_mark_eV": -0.9}, "Nb 4d": {"electrons_per_atom": 2.6, "centre_eV": -5.02, "lower_mark_eV": -6.4, "upper_mark_eV": -2.8}, "O 2p": {"electrons_per_atom": 5.0, "centre_eV": -3.51, "lower_mark_eV": -5.8, "upper_mark_eV": -1.6}}, "shares_within_0.3_eV_of_the_valence_band_top_percent": {"O 2p": 48, "Pd 4d": 41, "Nb 4d": 4, "Ca 3d": 1, "the rest": 7}, "shares_within_0.3_eV_of_the_conduction_band_bottom_percent": {"Pd 4d": 45, "O 2p": 38, "Nb 4d": 6, "Ca 3d": 1, "the rest": 9}, "shares_of_the_highest_filled_state_percent": {"O 2p": 51, "Pd 4d": 40, "Nb 4d": 2, "Ca 3d": 1, "the rest": 7}, "shares_of_the_lowest_empty_state_percent": {"Pd 4d": 46, "O 2p": 36, "Nb 4d": 7, "Ca 3d": 2, "the rest": 9}}, "structure": {"cell": {"a": 5.492, "b": 7.67, "c": 5.752, "beta": 93.1}, "sites": [["Ca", "2e", 0.0049, 0.25, 0.4283], ["Ca", "2e", 0.4727, 0.25, 0.9445], ["Pd", "2a", 0, 0, 0], ["Nb", "2d", 0.5, 0, 0.5], ["O", "2e", 0.6001, 0.25, 0.5348], ["O", "2e", 0.883, 0.25, 0.0388], ["O", "4f", 0.2155, 0.0501, 0.6794], ["O", "4f", 0.3079, 0.0526, 0.2059]], "relaxed_in": "r²SCAN", "starting_structure": "a calculated one from the Open Quantum Materials Database"}, "ground_state": {"method": "r²SCAN", "program": "our DFT code", "energy_above_hull_meV_per_atom": 63, "magnetic_order": "antiferromagnetic"}, "notes_on_the_results": {"notes": ["The remaining notes are on the crystal's structure and ground state.", "Without a U, the gap in r²SCAN of a compound with moments on an open d shell can be several times too narrow."]}, "run_times": {"this_property": ["Our DFT code, r²SCAN single point with density of states, 2 runs (40 atoms, 60 k-points, 400-point k-mesh for the density of states, spin-polarised): 3.9 to 4.2 min each on 16 vCPUs (AMD EPYC).", "Of these, the runs added for the analysis of the shells (methods run: r²SCAN) used 67 vCPU-minutes.", "Of these, the runs added for the analysis of the band edges (methods run: r²SCAN) used 63 vCPU-minutes.", "A calculation may also rest on runs that weren't added for it."]}}